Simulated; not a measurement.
{"formula": "YMgBi2", "space_group": "P4/nmm", "property": "magnetic moments under pressure", "method": {"name": "r²SCAN+rVV10, from cells of slightly less and more volume with the shape and atoms relaxed, at 0 K", "program": "dft", "known_error": "In our tests of r²SCAN on three strongly magnetic metals, the net moment's fall with pressure was within 12% of the measured one in two of them, but three times too small in YFe₂, and in 29 crystals whose d ln m/d ln V was 1 or more, another meta-GGA found no magnetic order in half, and typically differed by a factor of two in the rest."}, "notes": ["The values leave out spin–orbit coupling.", "The remaining notes are on the crystal's structure and ground state.", "r²SCAN+rVV10 can give a metal moments that are too large, or that the real one lacks, and can choose the wrong order."], "caution": "The crystal's structure or ground state is in some doubt; see the notes after the results.", "values": {"log_moment_slope_with_log_volume": -0.2, "hydrostatic_bulk_modulus_GPa": 52.5}, "structure": {"origin_choice": 2, "cell": {"a": 4.503, "c": 10.906}, "sites": [["Y", "2c", 0.25, 0.25, 0.2815], ["Mg", "2a", 0.75, 0.25, 0], ["Bi", "2b", 0.75, 0.25, 0.5], ["Bi", "2c", 0.25, 0.25, 0.815]], "relaxed_in": "r²SCAN+rVV10", "starting_structure": "a calculated one from the Alexandria database"}, "ground_state": {"method": "r²SCAN+rVV10", "program": "dft", "energy_above_hull_meV_per_atom": 111, "magnetic_order": "ferromagnetic", "kind_of_order_is_decided_in_this_method": false}, "notes_on_the_results": {"notes": ["With 2% less and more volume (steps of 0.02 in ln V), and the shape and atoms relaxed, in the same magnetic order, the pressure changes by +1.10 and −1.00 GPa, which is a bulk modulus of 52.5 GPa. Each 1% of volume changes a by 0.32% and c by 0.36%.", "The integral of the spin density's size, which is 0.14 μB per atom, changes by +0.25% when squeezed and by −0.55% when stretched, so d ln m/d ln V is −0.20. The net moment changes by +0.005 and −0.007 μB per formula unit.", "The remaining notes are on the crystal's structure and ground state.", "The magnetic order is undecided, since a rougher run with opposed spins, which are slight within the atomic spheres, ended near or below parallel spins and wasn't followed up."]}, "run_times": {"this_property": ["r²SCAN+rVV10 relaxation in a fixed cell, 7 runs (8 atoms, 384 k-points, spin-polarised): from 10 s (1 step) to 24 s (2 steps) on 16 vCPUs (Intel Xeon), summing to 2.1 min."]}}